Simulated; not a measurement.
{"formula": "Au2RuCl6", "space_group": "C2/c", "property": "Mössbauer parameters", "of": {"nucleus": "99Ru"}, "method": {"name": "r²SCAN+rVV10", "program": "dft", "known_error": "In our tests its isomer shifts missed 11 measured ones by 0.06 mm/s on average, of a range of 1.9."}, "notes": ["The parameters are for atoms at rest. Velocities are for the γ ray of 89.4 keV. The coupling is eQVzz, for the excited level's tabulated quadrupole moment Q of +231 mb (Stone, IAEA, INDC(NDS)-0833, 2021).", "The hyperfine field rests on the calculated magnetic order, leaves out its orbital and dipolar parts, which can be as large, and isn't given as a value. In our tests on two oxides, with parallel spins, it was 0.9 and 2.9 times the measured one.", "The isomer shift is against Ru metal, from the density at the nucleus by a straight line that is fitted to the measured shifts of 11 sites. Four of those are complex ions, which we calculated in salts of our own choice. We haven't compared this nucleus's calculated couplings with measured ones.", "Spin–orbit coupling is left out, which can move the gradients at and beside Au. In our tests it moved some heavy elements' by next to nothing, and Bi's in Bi₂Se₃ by over half.", "The gradients are those of the magnetic state, whose order, uneven filling of the orbitals or slight distortion can give a site a gradient or an asymmetry that the structure's symmetry forbids.", "The gradient at Ru depends on how its open d shell is filled, which spin–orbit coupling, left out here, can change. In our tests on four salts of Fe with nearly degenerate d orbitals, the splittings were mostly 1.6 to 3 times too large.", "The remaining notes are on the crystal's structure and ground state.", "Without a U, r²SCAN+rVV10 can turn an insulating oxide or halide with moments into a metal.", "The magnetic orders were compared without spin–orbit coupling, which is strong on Ru, and can change which is lowest.", "r²SCAN+rVV10 can give a metal moments that are too large, or that the real one lacks, and can choose the wrong order."], "caution": "The crystal's structure or ground state is in some doubt; see the notes after the results.", "structure": {"cell": {"a": 12.109, "b": 12.144, "c": 5.893, "beta": 89.89}, "sites": [["Au", "8f", 0.1232, 0.0018, 0.3234], ["Ru", "4e", 0, 0.4228, 0.25], ["Cl", "8f", 0.107, 0.4305, 0.5847], ["Cl", "8f", 0.1176, 0.2996, 0.0971], ["Cl", "8f", 0.1274, 0.1469, 0.5779]], "relaxed_in": "r²SCAN+rVV10", "starting_structure": "a calculated one from the Alexandria database"}, "values": {"sites": {"Ru": {"isomer_shift_mm_per_s": -0.44, "quadrupole_coupling_mm_per_s": 1.03, "Vzz_1e21_V_per_m2": 13.3, "asymmetry": 0.03, "Vzz_axis": "at 42° to its shortest bond (to Cl)", "contact_hyperfine_field_T": null}}}, "ground_state": {"method": "r²SCAN+rVV10", "program": "dft", "energy_above_hull_meV_per_atom": 45, "magnetic_order": "ferromagnetic", "kind_of_order_is_decided_in_this_method": false}, "notes_on_the_results": {"notes": ["At Ru the calculation gives a contact hyperfine field of −25.5 T, counted as positive along the crystal's net spin moment.", "By Löwdin's projections, Ru's d orbitals hold 6.66 electrons, and dxy + dx²−y² − (dxz + dyz)/2 − dz² is +0.43, with z along the axis of Vzz. These counts move charge from anions to cations, so they compare only between sites with like neighbours, and to about 0.03 electron. A positive imbalance makes Vzz more positive, but uneven p orbitals, which aren't counted, often outweigh it.", "The remaining notes are on the crystal's structure and ground state.", "The magnetic order is undecided, since the lowest states are too close to rank with confidence."]}, "run_times": {"this_property": ["r²SCAN+rVV10 single point with electric field gradients, 2 runs (18 atoms, spin-polarised): 94 s (192 k-points) and 2.8 min (448 k-points) on 16 vCPUs (Intel Xeon).", "r²SCAN+rVV10 single point (18 atoms, 192 k-points, spin-polarised): 2.2 min on 16 vCPUs (Intel Xeon).", "Together these used 1.8 vCPU-hours."]}}